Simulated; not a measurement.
{"step": "SiCH3* → CH3* + Si*", "face": "Ru(0001)", "about": "Part of a network of reactions for the thermal atomic layer deposition of Ru on itself. The slab was cut from the crystal at rev-vdW-DF2's lattice (a = 2.711, c = 4.276 Å), and is 6.4 Å thick, with its lowest 50% of atoms held. In rev-vdW-DF2's tests of this slab with Cl, CO and an adatom, a finer k-mesh than the energies' moved an energy of adsorption by up to 0.01 eV (0.5%), a wider cell (where the site was the same) by 0.01 eV (0.6%), and more held layers by 0.07 eV (3.3%), where the percentages are of those energies' mean size.", "method": "Plane-wave PAW DFT in our DFT code. rev-vdW-DF2 made the structures and vibrations, from starts that learned potentials proposed, and r²SCAN+rVV10, optB88-vdW and RPBE are single points on those structures. optB88-vdW is close kin to rev-vdW-DF2, so their agreement shows little, and RPBE has no dispersion, so it binds large fragments too weakly. A star marks what is adsorbed. Each fragment is alone in its cell on a clean face, where a film that grows is crowded and rough. Energies are electronic, with no zero-point energy unless they say so. The slab is Ru64, with its lowest 32 atoms held, in a cell of 1.02 nm² by 22.5 Å, with a dipole correction. Its k-mesh is 2×2 shifted for structures and 3×3 shifted for energies, which are extrapolated from a Gaussian smearing of 0.2 eV. Each energy had a search for lower electronic states. rev-vdW-DF2's also tested for a magnet, and the other methods have spin only where it found one. Wavenumbers are with the slab held still, so by the reduced mass the stretch of a bond to one of its atoms is too low, by up to about half where that atom is much the lighter. Reactants and products are each at their lowest found, and apart, from runs that aren't among those timed here. Atoms count as bonded within 1.22 times the sum of their covalent radii plus 0.1 Å, and hollows of different stacking aren't told apart.", "search": "The learned potential PET-MAD began 18 scans and 40 guesses with the bonds half made, and refined the lowest, which it also tried at 24 other places. Another learned potential climbed from 32 copies of the lowest tops. DFT tried 2 of the lowest paths, and a lower one may exist. Moves between sites and conformers are taken to be faster than the step. One calculator jumped between all these structures, which is the likely cause of any warning on its trajectory's energy.", "known_errors": ["Against 15 barriers of small molecules on Ru, Rh, Ir and NiAl, derived from measurements (three are those of functionals that match molecular beams, one of them RPBE), the mean absolute error was 0.41 eV (46% of the mean size) in rev-vdW-DF2, 0.50 (55%) in r²SCAN+rVV10, 0.35 (39%) in optB88-vdW and 0.16 (18%) in RPBE. On average rev-vdW-DF2 put the 7 from the gas 0.56 eV (77%) too low, the 5 splittings on the surface 0.29 eV (31%) too low and the 3 recombinations 0.28 eV (22%) too high. In rev-vdW-DF2, 29 differences between them of over 0.2 eV (0.87 on average) were 58% off, and 86% had the right sign. So rev-vdW-DF2 missed our pass mark (0.2 eV and 25%, with differences under 50% off and 85% right in sign). RPBE met it. Trends between faces are barely tested. No measured case had a halogen, a precursor or a large ligand, or was on Mo or a silicide.", "A random 162 steps were searched again on PET-MAD alone, about three times as hard and from another seed. In rev-vdW-DF2 its top was over 0.1 eV lower (about 14% of a typical barrier) in 24, and that much higher in 11. Only 10 of the lower ones were converged saddles that lead to the products, and those were at most 0.5 eV lower.", "As a test of the program alone, VASP made r²SCAN+rVV10 single points on the same structures for 1099 steps of smaller fragments without spin. Its barriers differed from our DFT code's by a mean 0.004 eV (0.6% of their mean size), and by at most 0.03."], "outcome": "The top is a saddle that was converged on DFT's forces, with a negative curvature along its mode. DFT relaxations from its two sides gave the structures before and after it. Those could stop at 0.05 eV/Å, so either may be a shelf and no true minimum.", "top_above_the_reactants_eV": {"rev-vdW-DF2": 1.11, "r²SCAN+rVV10": 1.14, "optB88-vdW": 1.15, "RPBE": 1.4, "range": "0.29 eV, 24% of their mean size (0.04 eV without RPBE)"}, "reaction_energy_eV": {"rev-vdW-DF2": 0.3, "r²SCAN+rVV10": 0.28, "optB88-vdW": 0.4, "RPBE": 0.73, "range": "0.45 eV, 105% of their mean size (0.12 eV without RPBE)", "signs": "agree"}, "rates": {"about": "By transition-state theory, at kT/h over the highest in free energy of the top and the two sides, with no tunnelling, diffusion or count of equivalent paths. Where two fragments meet, a constant is per site, and is to be multiplied by both coverages. The adsorbate's atoms vibrate harmonically on a rigid slab, with imaginary modes and those under 50 cm⁻¹ raised to that, which understates the entropy of what is loosely bound.", "°C": [200, 300, 400], "forward": {"rev-vdW-DF2_zero_point_change_to_the_top_eV": -0.06, "rev-vdW-DF2_prefactor_over_the_top_at_300_°C_per_s": "1.3e+12", "log10_rate_constant_per_s": {"rev-vdW-DF2": [1.0, 2.9, 4.3], "r²SCAN+rVV10": [0.6, 2.6, 4.0], "optB88-vdW": [0.5, 2.6, 4.0], "RPBE": [-2.1, 0.4, 2.1], "range": [3.1, 2.5, 2.2], "range_without_RPBE": [0.5, 0.3, 0.3]}}, "backward": {"rev-vdW-DF2_zero_point_change_to_the_top_eV": 0.01, "rev-vdW-DF2_prefactor_over_the_top_at_300_°C_per_s": "1.5e+13", "log10_rate_constant_per_s": {"rev-vdW-DF2": [4.4, 5.9, 7.0], "r²SCAN+rVV10": [3.8, 5.5, 6.6], "optB88-vdW": [5.0, 6.5, 7.5], "RPBE": [6.0, 7.2, 8.2], "range": [2.2, 1.7, 1.6], "range_without_RPBE": [1.2, 1.0, 0.9]}}}, "in_rev-vdW-DF2": {"apart": {"SiCH3*": "Si to 3 Ru", "CH3*": "C to 3 Ru", "Si*": "Si to 3 Ru"}, "along_the_path": {"before": {"eV_against_the_top_on_the_structures_mesh": -1.09, "parting_C1–Si5_Å": 1.88, "bonded": "Si to 3 Ru"}, "top": {"eV_against_the_top_on_the_structures_mesh": 0.0, "parting_C1–Si5_Å": 2.36, "bonded": "C to 1 Ru; Si to 3 Ru"}, "after": {"eV_against_the_top_on_the_structures_mesh": -0.56, "parting_C1–Si5_Å": 3.44, "bonded": "C to 3 Ru; Si to 3 Ru"}}, "at_the_top": {"bonds_to_the_slab_Å": {"C1–Ru(s)": [2.23], "Si5–Ru(s)": [2.34, 2.34, 2.39]}, "own_bonds_Å": {"C1–H2": 1.1, "C1–H3": 1.1, "C1–H4": 1.12, "C1–Si5": 2.36}, "bader_charge_e": 0.32, "bader_charges_e": {"C1": -0.35, "H2": 0.03, "H3": 0.03, "H4": -0.01, "Si5": 0.63}, "work_function_eV": {"clean": 5.3, "with_it": 4.88}, "d_band_centre_of_the_bonded_atoms_when_clean_eV": -1.46, "largest_move_of_a_slab_atom_Å": 0.14, "wavenumbers_cm-1": "126i 99 153 191 241 321 372 591 641 1186 1341 1348 2715 2883 2962", "structure_Å": "C1 0.00 0.00 2.26; H2 0.91 0.60 2.42; H3 -0.91 0.60 2.41; H4 0.00 -0.69 3.15; Si5 0.01 -2.29 1.72; Ru(s) 0.01 -0.53 0.10; Ru(s) 1.47 -3.02 0.04; Ru(s) -1.46 -3.02 0.05"}}, "run_times": ["a search for a fragment's poses with the learned potential PET-MAD (69 atoms): 115 s on 16 vCPUs (Intel Xeon).", "a search for a step's saddles with the learned potential PET-MAD (69 atoms): 498 s on 16 vCPUs (Intel Xeon).", "rev-vdW-DF2 search for a saddle and its ends in our DFT code, with the learned potential PET-MAD choosing the steps (69 atoms): 735 s on 16 vCPUs (Intel Xeon).", "rev-vdW-DF2 relaxation of a slab in our DFT code (64 atoms): 29 s on 16 vCPUs (AMD EPYC).", "rev-vdW-DF2 single point on a slab in our DFT code, with a search for lower electronic states, 3 runs (64 to 69 atoms): 16 to 310 s each on 16 vCPUs (AMD EPYC).", "r²SCAN+rVV10 single point on a slab in our DFT code, with a search for lower electronic states, 2 runs (64 to 69 atoms): 130 to 317 s each on 16 vCPUs (AMD EPYC, Intel Xeon).", "optB88-vdW single point on a slab in our DFT code, with a search for lower electronic states, 2 runs (64 to 69 atoms): 32 to 38 s each on 16 vCPUs (AMD EPYC).", "RPBE single point on a slab in our DFT code, with a search for lower electronic states, 2 runs (64 to 69 atoms): 24 to 41 s each on 16 vCPUs (AMD EPYC).", "searches for saddles and their ends with a learned potential, and not DFT (69 atoms): 26 s on one shared H100.", "rev-vdW-DF2 force constants of an adsorbate by finite differences in our DFT code (69 atoms): 695 s on 16 vCPUs (AMD EPYC)."]}